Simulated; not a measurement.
{"formula": "AlN", "space_group": "F-43m", "property": "the optical frequencies, with the atoms that move in each", "method": {"name": "lattice dynamics at Γ, starting from the crystal as relaxed in optB86b-vdW", "program": "VASP 6.6.1", "run_in": "optB86b-vdW", "as_run": ["VASP calculated the vibrations at Γ from displacements in optB86b-vdW, for the relaxed crystal."], "in_general": "The harmonic frequencies at the zone centre of the primitive cell are calculated in the ground state's own method and magnetic order, for a metal or an insulator. They leave out the longitudinal shift, anharmonicity and the rest of the zone, so they can't show that a crystal is stable. Against 15 or more crystals' measurements, r²SCAN's and HSE06's highest frequency was typically 2 or 3% off, more if soft. Our DFT code gives the force constants, or VASP the forces on displaced atoms, from which our own scripts take them. The scripts impose the crystal's symmetry and the acoustic sum rule, and find the modes."}, "notes": ["VASP calculated the vibrations at Γ from displacements in optB86b-vdW, for the relaxed crystal."], "values": {"lowest_optical_vibration_at_Γ_in_cm⁻¹": 649, "highest_vibration_at_Γ_without_the_longitudinal_shift_in_cm⁻¹": 649}, "structure": {"cell": {"a": 4.39}, "sites": [["Al", "4a", 0, 0, 0], ["N", "4c", 0.25, 0.25, 0.25]], "relaxed_in": "optB86b-vdW", "starting_structure": "a calculated one from the Materials Cloud three-dimensional crystals database, as copied in the data set Massive Atomic Diversity"}, "notes_on_the_results": {"notes": ["Optical vibrations at Γ in cm⁻¹: 649 (×3). Its kinetic energy is 66% N and 34% Al. In a polar crystal these are the transverse frequencies.", "Each element's frequency in cm⁻¹, if one of its atoms moved in every primitive cell, all in step, with the other atoms held, as a root mean square over sites and directions: Al 379 and N 527. That leaves out the forces between an atom and its own copies, the nearest 3.1 Å away, so an atom that moved alone could be far faster. The root mean square of all the frequencies at Γ, with the three acoustic ones as zero, is 459 cm⁻¹."]}, "run_times": {"this_calculation": ["VASP, optB86b-vdW forces in one displaced cell for Γ phonons, 2 runs (2 atoms, 432 k-points): 14 to 15 s each on 16 vCPUs."]}}